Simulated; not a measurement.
{"formula": "AgSb6Te10", "space_group": "R-3m", "property": "electric field gradients and quadrupole couplings", "method": {"name": "r²SCAN+rVV10", "program": "dft", "known_error": "In our tests on 74 crystals, 83 quadrupole couplings of various elements lay typically 10% from the measured ones, and within 25% four times in five, though small ones can be far off."}, "notes": ["The gradients are for atoms at rest. Vzz is the tensor's principal value of largest size. A coupling is the size of eQVzz/h, for the isotope's tabulated quadrupole moment Q (Stone, IAEA, INDC(NDS)-0833, 2021). A site's number counts its element's sites in the structure's order.", "Spin–orbit coupling is left out, which can move the gradients at and beside Sb and Te. In our tests it moved some heavy elements' by next to nothing, and Bi's in Bi₂Se₃ by over half."], "values": {"sites": {"Ag": {"Vzz_1e21_V_per_m2": 0.37, "asymmetry": 0.0}, "Sb1": {"Vzz_1e21_V_per_m2": 1.48, "asymmetry": 0.0, "Vzz_axis": "along c", "isotope": "121Sb", "quadrupole_coupling_size_MHz": 19.4, "highest_NQR_line_MHz": 5.82}, "Sb2": {"Vzz_1e21_V_per_m2": 1.32, "asymmetry": 0.0, "Vzz_axis": "along c", "isotope": "121Sb", "quadrupole_coupling_size_MHz": 17.4, "highest_NQR_line_MHz": 5.22}, "Sb3": {"Vzz_1e21_V_per_m2": 1.43, "asymmetry": 0.0, "Vzz_axis": "along c", "isotope": "121Sb", "quadrupole_coupling_size_MHz": 18.7, "highest_NQR_line_MHz": 5.62}, "Te1": {"Vzz_1e21_V_per_m2": -1.59, "asymmetry": 0.0}, "Te2": {"Vzz_1e21_V_per_m2": 12.9, "asymmetry": 0.0}, "Te3": {"Vzz_1e21_V_per_m2": -1.72, "asymmetry": 0.0}, "Te4": {"Vzz_1e21_V_per_m2": 3.48, "asymmetry": 0.0}, "Te5": {"Vzz_1e21_V_per_m2": -1.76, "asymmetry": 0.0}}}, "structure": {"cell": {"a": 4.257, "c": 102.776}, "sites": [["Ag", "3a", 0, 0, 0], ["Sb", "6c", 0, 0, 0.2365], ["Sb", "6c", 0, 0, 0.299], ["Sb", "6c", 0, 0, 0.4689], ["Te", "6c", 0, 0, 0.0511], ["Te", "6c", 0, 0, 0.1162], ["Te", "6c", 0, 0, 0.1811], ["Te", "6c", 0, 0, 0.3491], ["Te", "6c", 0, 0, 0.4135]], "relaxed_in": "r²SCAN+rVV10", "starting_structure": "a guess, made by putting other elements into another crystal's structure, and relaxing or resizing it with learned potentials"}, "ground_state": {"method": "r²SCAN+rVV10", "program": "dft", "energy_above_hull_meV_per_atom": 0, "magnetic_order": "none"}, "notes_on_the_results": {"notes": ["By Löwdin's projections, Sb1's p orbital along the axis of Vzz holds 0.91 electrons, and the two across it 0.93 each on average; Sb2's p orbital along the axis of Vzz holds 0.91 electrons, and the two across it 0.93 each on average; Sb3's p orbital along the axis of Vzz holds 0.91 electrons, and the two across it 0.93 each on average. These counts move charge from anions to cations, so they compare only between sites with like neighbours, and to about 0.03 electron. In our tests an imbalance of under 0.2 electron followed the gradient poorly.", "At Ag, Te1, Te2, Te3, Te4 and Te5, a coarser mesh of k-points may change the gradient by up to a quarter, or by 0.04 × 10²¹ V/m² where it is small.", "The remaining notes are on the crystal's structure and ground state.", "The ground state's Fermi level lies about 0.3 eV below a gap of about 0.4 eV, with 1 hole between them for every 17 atoms."]}, "run_times": {"this_property": ["r²SCAN+rVV10 single point with electric field gradients, 2 runs (17 atoms): 19 s (196 k-points) and 38 s (484 k-points) on 16 vCPUs (Intel Xeon).", "r²SCAN+rVV10 single point (17 atoms, 196 k-points): 15 s on 16 vCPUs (AMD EPYC).", "Together these used 19 vCPU-minutes."]}}